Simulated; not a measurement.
{"formula": "TaO2", "space_group": "I4_1/a", "property": "band gap under pressure", "method": {"name": "r²SCAN, from cells of slightly less and more volume with the shape and atoms relaxed, at 0 K", "program": "dft", "known_error": "In our tests of r²SCAN on nine mostly stiff crystals without moments, the gap's dE/d ln V was on average 1.0 eV from the measured one and its dE/dP 7 meV per GPa, though a soft crystal's error per GPa can be many times that."}, "notes": ["The slopes leave out spin–orbit coupling, which can change them."], "caution": "Some of these results are doubtful; see the notes after them.", "values": {"gap_slope_with_pressure_meV_per_GPa": -1.9, "gap_slope_with_log_volume_eV": 0.48, "least_direct_gap_slope_with_log_volume_eV": 2.02, "hydrostatic_bulk_modulus_GPa": 252}, "structure": {"origin_choice": 2, "cell": {"a": 9.696, "c": 5.95}, "sites": [["Ta", "16f", 0.0107, 0.0064, 0.2749], ["O", "16f", 0.102, 0.4019, 0.0077], ["O", "16f", 0.1099, 0.3844, 0.4852]], "relaxed_in": "r²SCAN", "starting_structure": "a guess, made by putting other elements into another crystal's structure, and relaxing or resizing it with learned potentials"}, "ground_state": {"method": "r²SCAN", "program": "dft", "energy_above_hull_meV_per_atom": 40, "band_gap_eV": 0.43, "band_gap_with_spin_orbit_eV": 0.39, "magnetic_order": "none"}, "notes_on_the_results": {"notes": ["With 2% less and more volume (steps of 0.02 in ln V), and the shape and atoms relaxed, the pressure changes by +5.23 and −4.85 GPa, which is a bulk modulus of 252 GPa. Each 1% of volume changes a by 0.39% and c by 0.22%.", "The r²SCAN gap changes by −10 meV when squeezed and by +9 meV when stretched, so dE/d ln V is 0.48 eV and dE/dP is −1.9 meV per GPa.", "The least direct gap changes by −40 meV when squeezed and by +41 meV when stretched, so its dE/d ln V is 2.02 eV and its dE/dP is −8.0 meV per GPa.", "A slope of under 1 eV in the volume is within the method's error, so even its sign is unsure.", "The remaining notes are on the crystal's structure and ground state.", "In r²SCAN, a gap as narrow as this crystal's is often half the real one, or less."]}, "run_times": {"this_property": ["r²SCAN relaxation in a fixed cell, 5 runs (24 atoms, 160 k-points): from 11 s (1 step) to 27 s (7 steps) on 16 vCPUs (AMD EPYC), summing to 96 s.", "r²SCAN single point with band energies, 3 runs (24 atoms, 96 k-points, bands at 39 k-points): 9 to 10 s each on 16 vCPUs (AMD EPYC), summing to 28 s.", "Together these used 33 vCPU-minutes."]}}